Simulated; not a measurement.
{"formula": "CuMgZnF6", "space_group": "P4_2nm", "property": "band gap and magnetic moments under pressure", "method": {"name": "r²SCAN, from cells of slightly less and more volume with the shape and atoms relaxed, at 0 K", "program": "dft", "known_error": "In our tests of r²SCAN on nine mostly stiff crystals without moments, the gap's dE/d ln V was on average 1.0 eV from the measured one and its dE/dP 7 meV per GPa, though a soft crystal's error per GPa can be many times that, and those tests say nothing of a magnet's slopes."}, "notes": ["The remaining notes are on the crystal's structure and ground state.", "r²SCAN can choose the wrong magnetic order, or give one to a crystal that really has none."], "caution": "Some of these results are doubtful; see the notes after them.", "values": {"gap_slope_with_pressure_meV_per_GPa": null, "gap_slope_with_log_volume_eV": null, "least_direct_gap_slope_with_log_volume_eV": null, "log_moment_slope_with_log_volume": null, "hydrostatic_bulk_modulus_GPa": null}, "structure": {"cell": {"a": 4.6, "c": 9.493}, "sites": [["Cu", "2a", 0, 0, 0], ["Mg", "2a", 0, 0, 0.3331], ["Zn", "2a", 0, 0, 0.669], ["F", "4c", 0.1977, 0.1977, 0.1724], ["F", "4c", 0.2041, 0.2041, 0.4975], ["F", "4c", 0.2021, 0.2021, 0.8322]], "relaxed_in": "r²SCAN", "starting_structure": "a calculated one from the Alexandria database"}, "ground_state": {"method": "r²SCAN", "program": "dft", "energy_above_hull_meV_per_atom": 24, "band_gap_eV": 1.12, "magnetic_order": "antiferromagnetic"}, "notes_on_the_results": {"notes": ["Under pressure the cell has a strain that costs next to nothing, so no slope is given.", "In this method a strain lowers the structure's energy, so it is mechanically unstable, and these results are for it with its symmetry kept.", "The remaining notes are on the crystal's structure and ground state.", "Without a U, the gap in r²SCAN of a compound with moments on an open d shell can be several times too narrow."]}, "run_times": {"this_property": ["r²SCAN relaxation in a fixed cell, 5 runs (36 atoms, 108 k-points, spin-polarised): from 65 s (2 steps) to 2.6 min (7 steps) on 16 vCPUs, summing to 8.6 min."]}}